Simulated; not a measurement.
{"formula": "C22H12Cl2", "space_group": "P2_1/c", "property": "effective masses", "method": {"name": "r²SCAN+rVV10 without spin–orbit coupling or phonons, as the bare bands' conductivity masses, averaged over each edge's carriers at 300 K", "program": "The DFT code and BoltzTraP2 26.3.1", "known_error": "We have no test on crystals of molecules, whose masses depend strongly on the functional, and whose real carriers often hop as small polarons."}, "notes": ["A carrier's mass is the harmonic mean over directions.", "The distance to the next band is the least at one k-point, among the states within 0.1 eV of the edge.", "Values are capped at 50 mₑ. A heavier mass is only rough, and the interpolation's noise can make it far too light.", "Coordinates of k are in the reciprocal axes of the conventional cell."], "caution": "The crystal's structure or ground state is in some doubt; see the notes after the results.", "values": {"electron_mass_mₑ": 2.4, "electron_masses_by_direction_mₑ": {"along b": 0.84, "at 17° from the normal to the bc plane": 18, "at 17° from c": "over 50"}, "electron_density_of_states_mass_mₑ": 5.8, "effective_density_of_conduction_states_at_300_K_per_cm3": 3.5e+20, "conduction_bottom_at": "near k = (0.5, 0.48, 0)", "distance_to_the_next_conduction_band_eV": 0.0, "hole_mass_mₑ": 2.7, "hole_masses_by_direction_mₑ": {"along b": 0.98, "along a": 13, "normal to the ab plane": "over 50"}, "hole_density_of_states_mass_mₑ": 5.2, "effective_density_of_valence_states_at_300_K_per_cm3": 3e+20, "valence_top_at": "near k = (0.5, 0.48, 0)", "distance_to_the_next_valence_band_eV": 0.0}, "structure": {"cell": {"a": 8.613, "b": 4.978, "c": 17.168, "beta": 97.62}, "sites": [["C", "4e", -0.0003, 0.0893, 0.1146], ["C", "4e", 0.0026, 0.7056, 0.9418], ["C", "4e", 0.1332, 0.5599, 0.6387], ["C", "4e", 0.1354, 0.5488, 0.9658], ["C", "4e", 0.1358, 0.7327, 0.1961], ["C", "4e", 0.139, 0.1537, 0.5228], ["C", "4e", 0.2692, 0.5892, 0.2185], ["C", "4e", 0.273, 0.1922, 0.0476], ["C", "4e", 0.2742, 0.5059, 0.6043], ["C", "4e", 0.4083, 0.643, 0.1847], ["C", "4e", 0.4106, 0.6606, 0.6295], ["H", "4e", 0.0289, 0.6906, 0.2211], ["H", "4e", 0.1065, 0.5469, 0.3603], ["H", "4e", 0.2707, 0.0699, 0.7618], ["H", "4e", 0.3792, 0.2309, 0.022], ["H", "4e", 0.4837, 0.1195, 0.8966], ["H", "4e", 0.5125, 0.5256, 0.2036], ["Cl", "4e", 0.3026, 0.6043, 0.9219]], "relaxed_in": "r²SCAN+rVV10", "starting_structure": "a measured one from the Crystallography Open Database"}, "ground_state": {"method": "r²SCAN+rVV10", "program": "dft", "energy_above_hull_meV_per_atom": 174, "magnetic_order": "none"}, "notes_on_the_results": {"notes": ["Electrons, whose edge lies at a point near k = (0.5, 0.48, 0): 0.84 mₑ along b, 18.2 at 17° from the normal to the bc plane and 75 at 17° from c, with a harmonic mean of 2.38. Their density-of-states mass, with all bands and valleys, is 5.78 mₑ. Two bands meet at the edge, to within 5 meV.", "Holes, whose edge lies at a point near k = (0.5, 0.48, 0): 0.98 mₑ along b, 13.0 along a and 67 normal to the ab plane, with a harmonic mean of 2.68. Their density-of-states mass, with all bands and valleys, is 5.20 mₑ. Two bands meet at the edge, to within 5 meV.", "The remaining notes are on the crystal's structure and ground state.", "In our tests on crystals of molecules, so narrow a gap in r²SCAN+rVV10 was typically 25 to 40% narrower than HSE06's, which may itself be too narrow."]}, "run_times": {"this_property": ["r²SCAN+rVV10 single point with band energies, 7 runs (72 atoms, 32 k-points): from 9 s (bands at 2 k-points) to 2.5 min (bands at 90 k-points) on 16 vCPUs, summing to 8.0 min.", "BoltzTraP2, band interpolation and Boltzmann transport (72 atoms, 4 bands, 487 irreducible k-points): 11 s on 4 vCPUs (AMD EPYC).", "Together these used 2.1 vCPU-hours."]}}